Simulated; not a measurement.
{"formula": "MnTi4N5", "space_group": "I4/mmm", "property": "magnetic ground state among collinear orders", "method": {"name": "r²SCAN", "program": "dft", "known_error": "On metals of V to Ni other than oxides and halides in our tests, it told rightly whether a magnet has a net moment or is an antiferromagnet in 82 of 96, made strong magnets' net moments 14% too large on average, and gave moments to 13 of 22 that have no magnetic order. Its competing phases and elements may have used any of our builds. Put on one zero, their energies agreed within 0.13 meV per atom in nine of ten, but about one magnetic run in fifty ended in another state."}, "notes": ["The moments are spins alone, and a site's is that within a sphere whose radius is about 0.4 of its atom's shortest bond.", "A label such as N2 counts that element's sites, in the structure's order.", "Plain r²SCAN's moments in the antiferromagnetic metals that we tested were about right where the measured ones are large, but 1 to 2 μB too high where those are about 2 μB or less. Plain r²SCAN also gives moments, small or large, to many metals that have no magnetic order."], "caution": "Some of these results are doubtful; see the notes after them.", "structure": {"cell": {"a": 2.982, "c": 21.309}, "sites": [["Mn", "2a", 0, 0, 0], ["Ti", "4e", 0, 0, 0.2009], ["Ti", "4e", 0, 0, 0.4011], ["N", "2b", 0, 0, 0.5], ["N", "4e", 0, 0, 0.1015], ["N", "4e", 0, 0, 0.3004]], "relaxed_in": "r²SCAN", "starting_structure": "a calculated one, made by putting other elements into a structure from the Materials Project or the Crystallography Open Database and relaxing it with the learned potential PET-OMat"}, "values": {"magnetic_order": "antiferromagnetic", "kind_of_order_is_decided_in_this_method": true, "net_moment_μB_per_formula_unit": 0.0, "site_moments_μB": {"Mn": [3.42, -3.42], "N2": [0.04, -0.04]}, "list_of_orders": [{"order": "the ground state's order (spins opposed in all of the Mn–Mn pairs at 2.99 Å, none at 4.22 Å and half at 10.86 Å)", "energy_meV_per_magnetic_atom": -65}, {"order": "parallel spins", "energy_meV_per_magnetic_atom": 0}, {"order": "spins opposed in none of the Mn–Mn pairs at 2.99 Å, none at 4.22 Å and all at 10.86 Å", "energy_meV_per_magnetic_atom": 14.5}, {"order": "spins opposed in half of the Mn–Mn pairs at 2.99 Å, half at 4.22 Å and 1/4 at 10.86 Å", "energy_meV_per_magnetic_atom": 75}, {"order": "spins opposed in half of the Mn–Mn pairs at 2.99 Å, all at 4.22 Å and half at 10.86 Å", "energy_meV_per_magnetic_atom": 228}]}, "ground_state": {"method": "r²SCAN", "program": "dft", "energy_above_hull_meV_per_atom": 14}, "notes_on_the_results": {"notes": ["By their coarse meshes of k-points, the list's energies can be several meV off.", "Spins are opposed in all of the Mn–Mn pairs at 2.98 Å and in none at 4.22 Å. The spins form alternating (110) layers, 2.1 Å apart. The pairs that N bridges at over 140° are Mn–N–Mn at 4.22 Å (180°), all parallel.", "This is the lowest state found from nine collinear starts. The list's distances and energies, per Mn, are from rougher runs with fewer k-points, on the structure relaxed from parallel spins. With the two compared states relaxed and with the full k-points, this state lies 75 meV per Mn below parallel spins."]}}